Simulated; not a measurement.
{"formula": "NbPdS2", "space_group": "P6_3/mmc", "property": "relaxed structure and formation energy", "method": {"name": "r²SCAN", "program": "dft", "known_error": "On compounds other than oxides and halides in our tests, it missed measured formation enthalpies by 0.06 eV per atom and volumes by 1.6% on average. Its competing phases and elements may have used any of our builds. Put on one zero, their energies agreed within 0.13 meV per atom in nine of ten, but about one magnetic run in fifty ended in another state."}, "notes": ["A learned potential took the relaxation's first steps, and DFT finished it. No distortion of lower symmetry was looked for, except any that an order of spins or orbitals brings, so the crystal may be unstable against one.", "The hull is built from a list of measured and predicted phases of these elements, in the same method. Most of those were relaxed by a learned potential and then loosely by DFT, which in a few left the potential's cell as it was.", "In our tests the cohesive energies of 22 transition metals missed by 0.4 eV per atom on average, and a compound carries its elements' errors in proportion.", "The states at the Fermi level are averaged over about 0.1 eV.", "The formation energy is relative to fcc Pd (ferromagnetic in r²SCAN, unlike the real metal; the moments lower that metal by about 10 meV per Pd atom), bcc Nb and orthorhombic S₈.", "Our list of phases has no other structure of this formula, so none was compared."], "values": {"formation_energy_eV_per_atom": -0.915, "energy_above_hull_meV_per_atom": 50, "cohesive_energy_eV_per_atom": 5.03, "band_gap_eV": 0.0, "states_at_fermi_level_per_eV_per_atom": 0.45, "unenhanced_sommerfeld_coefficient_mJ_per_K2_per_mol_of_atoms": 1.07, "density_g_per_cm3": 6.09, "volume_Å3_per_atom": 17.97, "magnetic_order": "none", "dimensions_of_bonding": 3, "is_polar": false, "nearest_neighbours_Å": {"Pd–S": 2.29, "Nb–S": 2.46}, "neighbours": {"Pd": "2 S at 2.29 Å (180° apart)", "Nb": "6 S at 2.46 Å and 6 Nb at 3.28 Å [NbS₆ trigonal prism]", "S": "1 Pd at 2.29 Å and 3 Nb at 2.46 Å"}, "shortest_distances_of_other_pairs_Å": {"Pd–Pd": 3.28}, "lowest_mixture_of_other_formulas": [{"formula": "Nb2S3", "space_group": "P6_322", "share_of_atoms": 0.625, "formation_energy_eV_per_atom": -1.341, "structure_is_from": "our own calculations"}, {"formula": "Pd16S7", "space_group": "I-43m", "share_of_atoms": 0.319, "formation_energy_eV_per_atom": -0.315, "structure_is_from": "the Materials Project"}, {"formula": "PdS", "space_group": "P4_2/m", "share_of_atoms": 0.056, "formation_energy_eV_per_atom": -0.467, "structure_is_from": "the Materials Project"}], "energy_above_that_mixture_meV_per_atom": 50}, "structure": {"cell": {"a": 3.277, "c": 15.456}, "sites": [["Pd", "2a", 0, 0, 0], ["Nb", "2c", "1/3", "2/3", 0.25], ["S", "4e", 0, 0, 0.148]], "relaxed_in": "r²SCAN", "before_relaxation": {"source": "a calculated one from the Alexandria database", "space_group": "P6_3/mmc", "cell": {"a": 3.28, "c": 15.603}, "sites": [["Pd", "2a", 0, 0, 0], ["Nb", "2c", "1/3", "2/3", 0.25], ["S", "4e", 0, 0, 0.1478]]}}, "notes_on_the_results": {"notes": ["Through its 6 S, Nb shares edges with 6 Nb. That count leaves out Pd.", "No lower state came from starting with parallel or opposed spins. The first, coarse run had moments, which died in the relaxation."]}, "run_times": {"relaxation_and_ground_state": ["The learned potential PET-MAD, first guess at the structure, which DFT may not use (8 atoms): 15 s on 4 vCPUs (AMD EPYC).", "r²SCAN single point, 9 runs (8 atoms): from 4 s (324 k-points, light settings) to 15 s (900 k-points) on 4 vCPUs (AMD EPYC), summing to 83 s.", "r²SCAN single point, 3 runs (spin-polarised, light settings): from 12 s (16 atoms, 162 k-points) to 34 s (32 atoms, 108 k-points) on 16 vCPUs (AMD EPYC), summing to 61 s.", "r²SCAN relaxation, 2 runs (8 atoms, 432 k-points, spin-polarised, 6 steps): 8 to 11 s each on 16 vCPUs (AMD EPYC).", "r²SCAN single point with band energies (8 atoms, 432 k-points, bands at 150 k-points): 16 s on 4 vCPUs (AMD EPYC).", "Together these used 29 vCPU-minutes."]}}